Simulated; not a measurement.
{"defect": "interstitial O", "stack": "amorphous Ta₂O₅ between TiN(001) electrodes", "series": ["Interstitial O, in a stack of amorphous Ta₂O₅ between TiN(001) electrodes, by its depth", "Interstitial O at the interface, for amorphous Ta₂O₅ between electrodes, by the electrode", "Interstitials at interface 1, in a stack of amorphous Ta₂O₅ between TiN(001) electrodes, by the element"], "model": "The clean cell has 270 atoms and an area of 116 Å², with sides of 10.8 and 10.8 Å. It repeats the electrode and the oxide with no vacuum, so it's a shorted capacitor with two interfaces, whose outer planes of metal are 18.3 Å apart. The electrode is 5 atomic planes of rock-salt TiN(001). It has r²SCAN's lattice. The oxide has its exact formula, with no further oxygen for the electrode. So thin a glass lies partly in layers along the electrodes. The learned potential PET-MAD melted the oxide and cooled it over 19 ps to its bulk's density, with springs that kept the electrode whole and the layers from mixing. r²SCAN took the lowest of 3 such stacks, tried 28 local disturbances on it (none of the last round lowered it by over 0.06 eV), and relaxed its atoms and period. It is one model, and a real interface has many structures. A barrier comes from a straight line through the oxide's inner potentials, extended towards the metal, though in a glass they can bend. ", "method": "Plane-wave PAW DFT, with waves that fade out about a cutoff of 510 eV and end at 561, a shifted 2×2×1 k-mesh and 0.2 eV of Gaussian smearing, extrapolated to none. The meta-GGA r²SCAN relaxed all the atoms. The screened hybrid HSE06, the meta-GGA LAK and the GGA PBEsol are single points on its structures. Each functional's last run had a search for lower electronic states, and a free spin unless a note says otherwise. A hybrid gives the oxide the widest gap of these, and is the least suited to the metal. The learned potential PET-MAD tried it in 14 voids of this region, and relaxed 42 more starts around the best. r²SCAN relaxed 4 of the resulting forms. Before r²SCAN's lowest form was chosen, another learned potential relaxed 64 distortions of the best so far, and r²SCAN relaxed 1 of the new forms that it gave. The lattice is the clean stack's. Every formation energy includes r²SCAN's step to a 4×4×1 mesh, which is −0.01 eV. The oxide's band edges are its bulk's in the same functional, lined up by the potential at its inner atoms. A glass's lie in the tails of its bands. The cell is neutral, so any charge on the defect comes from the electrodes, whose Fermi level sets it. Every value is for this cell's 8.6 × 10¹³ defects per cm², with no correction to a lone defect. Inside the oxide that density favours smaller charges, lowers a positive defect's levels and raises a negative one's. No value has vibrations or temperature.", "known_errors": "Against 10 measured barriers for electrons, in stacks with stoichiometric interfaces, HSE06 was 1.34 eV off on average (42% of their size), mostly too low. That failed our check, as it did no better between like cases than predicting no change. Against 8 measured barriers for electrons, in stacks with oxidised interfaces, HSE06 was 0.80 eV off on average (25% of their size), mostly too low. That failed our check, as it did no better between like cases than predicting no change. A defect's shift of the barrier had the measured sign in 9 of 9 cases in HSE06, as a median over sites, though 7 of those medians were under 0.1 eV. No formation energy or size of a shift was checked. Where this model's barriers differ from a real gate's, a defect inside the oxide can take another charge there, and its energy differs by about its charge times that. In r²SCAN, doubling the cell's area (at one k-point) lowered the formation energies of charged defects inside the oxide by 0.07 to 0.21 eV in HfO₂ (four cases, averaging 3.5% of their mean size) and by 0.4 to 0.5 eV in SiO₂ (three, 23%). It moved two in amorphous Al₂O₃ by −0.1 and +0.7 eV, the second of which had rebuilt the small cell's glass, and two at an interface by up to 0.06 eV. A harder search, from other random starts, agreed within 0.02 eV in 22 of 23 sampled cases, and lowered one O vacancy in a glass by 1.4 eV (23%). Both used only PET-MAD. Further starts from another learned potential lowered 5 of 50 cases by over 0.1 eV, by a median of 0.4 eV (19%) and up to 4.8, and the method says whether this case had those. No search annealed, so a lower form can still be missed, above all in a glass.", "notes": ["The barrier's shift is this form's, and not the defect's in general. In r²SCAN another form, in which no atom has left its site, is 1.65 eV higher, and at this cell's density shifts it by +0.17 eV instead of +0.05.", "In LAK, r²SCAN and PBEsol the oxide's inner atoms hold a little charge at the Fermi level, in the tails of the electrode's states or in states of their own."], "conventions": "A formation energy exchanges atoms with O₂ molecules. Edges and peaks count from the Fermi level, and the near atoms' places from the defect, with z rising through the oxide from interface 1 to 2. The barrier runs from the Fermi level to the oxide's conduction edge. The bands' shift fades towards a far electrode because the two are shorted. The barrier's shift follows that of the bands back to the nearer interface, and a positive one raises the electrode's effective work function. A peak is one in the density of Kohn–Sham states on the oxide's atoms near the defect, between −5 and +2.8 eV, and isn't a charge transition level. An orbital of both spins that lay wholly on those atoms would count as two states.", "formation_energy_eV": {"HSE06": -3.29, "LAK": -3.43, "r²SCAN": -3.39, "PBEsol": -3.03}, "electron_barrier_of_the_clean_interface_eV": {"HSE06": 0.53, "LAK": 0.4, "r²SCAN": 0.38, "PBEsol": 0.34}, "shift_of_that_barrier_eV": {"HSE06": 0.12, "LAK": 0.07, "r²SCAN": 0.05, "PBEsol": 0.02}, "agreement_of_the_functionals": {"formation_energy": "the same sign in all, with a spread of 0.40 eV, or 12% of its mean size", "shift_of_the_barrier": "within 0.02 eV of zero in some, with a spread of 0.10 eV, or 154% of its mean size"}, "relaxed_structure": {"r²SCAN": {"bonds_angstrom": {"O271": {"Ta228": 1.97, "Ti118": 1.98, "Ta226": 2.1}}, "new_bonds_between_host_atoms_angstrom": {"Ta168–O192": 1.95, "Ta202–O206": 1.98}, "broken_bonds_angstrom": {"Ti118–O206": 4.22, "Ta168–O239": 2.99, "O192–Ta202": 3.19, "O214–Ta228": 3.0}, "largest_move_of_a_host_atom_angstrom": {"within 5 Å": 2.15, "beyond": 0.49}, "near_atoms_angstrom": {"O271": [0.0, 0.0, 0.0], "Ta228": [-1.27, 0.24, 1.49], "Ti118": [-0.17, -0.07, -1.98], "Ta226": [1.99, 0.44, 0.52], "O206": [0.82, 0.01, 2.13], "O164": [-2.36, 1.1, 0.17], "N107": [1.95, 0.33, -1.81], "O229": [2.27, -1.66, 0.32], "N108": [-0.54, 2.01, -1.96], "O199": [1.65, 2.36, 0.24], "N113": [0.3, -2.14, -1.92], "N114": [-2.2, -0.47, -2.02], "O214": [-1.97, -2.32, 0.1], "O220": [-1.07, 1.94, 2.2], "Ti119": [-2.57, 1.55, -1.61], "Ti110": [1.59, 2.39, -1.91], "Ti117": [2.33, -1.75, -1.94]}}}, "other_minima_without_the_electronic_search": {"r²SCAN": [{"eV_higher": 0.89, "bonded_to": "two Ta and one Ti"}, {"eV_higher": 1.19, "bonded_to": "two Ta and one Ti"}, {"eV_higher": 1.34, "bonded_to": "two Ti and one Ta"}, {"eV_higher": 1.65, "bonded_to": "two Ti and one Ta"}]}, "electrons": {"HSE06": {"oxide_edges_nearest_the_defect_in_the_clean_stack_eV": {"valence": -4.25, "conduction": 0.53}, "those_edges_as_the_layer_of_defects_shifts_them_eV": {"valence": -4.2, "conduction": 0.58}, "peaks_that_it_adds_in_that_gap": "none found", "bader_electrons_gained_by_the_electrode": -0.74, "bader_charges": {"O271": -1.27, "Ta228": 3.06, "Ti118": 2.01, "Ta226": 3.02}, "their_changes_from_the_clean_stack": {"Ta228": 0.0, "Ti118": 0.06, "Ta226": 0.12}, "spin_on_the_near_atoms_muB": 0.0, "shift_of_the_oxide's_bands_eV_by_distance_from_that_interface": {"4 Å": 0.05, "7 Å": 0.1, "9 Å": 0.08, "12 Å": 0.07, "14 Å": 0.05}}, "LAK": {"oxide_edges_nearest_the_defect_in_the_clean_stack_eV": {"valence": -3.52, "conduction": 0.4}, "those_edges_as_the_layer_of_defects_shifts_them_eV": {"valence": -3.5, "conduction": 0.41}, "peaks_that_it_adds_in_that_gap": "none found", "bader_electrons_gained_by_the_electrode": -0.72, "bader_charges": {"O271": -1.27, "Ta228": 3.07, "Ti118": 2.02, "Ta226": 3.05}, "their_changes_from_the_clean_stack": {"Ta228": -0.01, "Ti118": 0.06, "Ta226": 0.11}, "spin_on_the_near_atoms_muB": 0.0, "shift_of_the_oxide's_bands_eV_by_distance_from_that_interface": {"4 Å": 0.01, "7 Å": 0.07, "9 Å": 0.05, "12 Å": 0.05, "14 Å": 0.04}}, "r²SCAN": {"oxide_edges_nearest_the_defect_in_the_clean_stack_eV": {"valence": -3.34, "conduction": 0.38}, "those_edges_as_the_layer_of_defects_shifts_them_eV": {"valence": -3.34, "conduction": 0.38}, "peaks_that_it_adds_in_that_gap": "none found", "bader_electrons_gained_by_the_electrode": -0.69, "bader_charges": {"O271": -1.24, "Ta228": 2.99, "Ti118": 1.96, "Ta226": 2.96}, "their_changes_from_the_clean_stack": {"Ta228": -0.01, "Ti118": 0.06, "Ta226": 0.12}, "spin_on_the_near_atoms_muB": 0.0, "shift_of_the_oxide's_bands_eV_by_distance_from_that_interface": {"4 Å": 0.0, "7 Å": 0.05, "9 Å": 0.04, "12 Å": 0.04, "14 Å": 0.03}}, "PBEsol": {"oxide_edges_nearest_the_defect_in_the_clean_stack_eV": {"valence": -2.92, "conduction": 0.34}, "those_edges_as_the_layer_of_defects_shifts_them_eV": {"valence": -2.92, "conduction": 0.33}, "peaks_that_it_adds_in_that_gap": "none found", "bader_electrons_gained_by_the_electrode": -0.64, "bader_charges": {"O271": -1.19, "Ta228": 2.85, "Ti118": 1.85, "Ta226": 2.81}, "their_changes_from_the_clean_stack": {"Ta228": 0.0, "Ti118": 0.05, "Ta226": 0.12}, "spin_on_the_near_atoms_muB": 0.0, "shift_of_the_oxide's_bands_eV_by_distance_from_that_interface": {"4 Å": -0.02, "7 Å": 0.03, "9 Å": 0.03, "12 Å": 0.03, "14 Å": 0.02}}}, "run_times": ["survey of an interstitial's places with the learned potential PET-MAD (271 atoms): 199 s on 16 vCPUs (Intel Xeon).", "search of the defect's forms with the learned potential PET-MAD (271 atoms): 687 s on 16 vCPUs (Intel Xeon).", "relaxation with r²SCAN, 7 runs (270 to 271 atoms): 133 to 3,360 s each on 16 vCPUs (AMD EPYC, AMD EPYC 9755, Intel Xeon).", "single point with r²SCAN, 4 runs (270 to 271 atoms): 274 to 1,941 s each on 32 vCPUs (AMD EPYC, Intel Xeon).", "relaxations with a learned potential, and not DFT (271 atoms): 12 s on one shared H100.", "single point with HSE06 (270 atoms): 236 s on one H200.", "run in the DFT code that needed a larger machine (271 atoms): 6,436 s on 60 vCPUs (Intel Xeon).", "single point with HSE06 (271 atoms): 269 s on one H100.", "single point with LAK, 2 runs (270 to 271 atoms): 605 to 2,127 s each on 32 vCPUs (AMD EPYC, AMD EPYC 9755).", "single point with PBEsol, 2 runs (270 to 271 atoms): 385 to 708 s each on 32 vCPUs (AMD EPYC, Intel Xeon)."]}